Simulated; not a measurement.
{"formula": "Ni2CuAl3", "space_group": "P4/mmm", "property": "relaxed structure and formation energy", "method": {"name": "r²SCAN", "program": "dft", "known_error": "On alloys and other crystals with few anions or none in our tests, it missed measured formation enthalpies by 0.05 eV per atom and volumes by 1.5% on average. Its competing phases and elements may have used any of our builds. Put on one zero, their energies agreed within 0.13 meV per atom in nine of ten, but about one magnetic run in fifty ended in another state."}, "notes": ["A learned potential took the relaxation's first steps, and DFT finished it. No distortion of lower symmetry was looked for, except any that an order of spins or orbitals brings, so the crystal may be unstable against one.", "The hull is built from a list of measured and predicted phases of these elements, in the same method. Most of those were relaxed by a learned potential and then loosely by DFT, which in a few left the potential's cell as it was.", "In our tests the cohesive energies of 22 transition metals missed by 0.4 eV per atom on average, and a compound carries its elements' errors in proportion.", "The states at the Fermi level are averaged over about 0.1 eV.", "A label such as Al1 counts that element's sites, in the structure's order.", "The formation energy is relative to ferromagnetic fcc Ni, fcc Cu and fcc Al.", "Our list of phases has no other structure of this formula, so none was compared."], "values": {"formation_energy_eV_per_atom": -0.541, "energy_above_hull_meV_per_atom": 13, "cohesive_energy_eV_per_atom": 4.54, "band_gap_eV": 0.0, "states_at_fermi_level_per_eV_per_atom": 0.3, "unenhanced_sommerfeld_coefficient_mJ_per_K2_per_mol_of_atoms": 0.72, "density_g_per_cm3": 5.99, "volume_Å3_per_atom": 12.09, "magnetic_order": "none", "dimensions_of_bonding": 3, "is_polar": false, "nearest_neighbours_Å": {"Ni–Al": 2.47, "Cu–Al": 2.55}, "neighbours": {"Ni": "8 Al (4 at 2.47 and 4 at 2.49 Å), 5 Ni (1 at 2.84 and 4 at 2.90 Å) and 1 Cu at 2.91 Å", "Cu": "8 Al at 2.55 Å, 4 Cu at 2.90 Å and 2 Ni at 2.91 Å", "Al1": "8 Ni at 2.49 Å and 6 Al (2 at 2.80 and 4 at 2.90 Å)", "Al2": "4 Ni at 2.47 Å, 4 Cu at 2.55 Å and 5 Al (1 at 2.80 and 4 at 2.90 Å)"}, "lowest_mixture_of_other_formulas": [{"formula": "Ni3Al4", "space_group": "Ia-3d", "share_of_atoms": 0.648, "formation_energy_eV_per_atom": -0.654, "structure_is_from": "the Materials Project"}, {"formula": "Cu9Al4", "space_group": "P-43m", "share_of_atoms": 0.241, "formation_energy_eV_per_atom": -0.23, "structure_is_from": "the Materials Project"}, {"formula": "NiAl", "space_group": "Pm-3m", "share_of_atoms": 0.111, "formation_energy_eV_per_atom": -0.676, "structure_is_from": "the Materials Project"}], "energy_above_that_mixture_meV_per_atom": 13}, "structure": {"cell": {"a": 2.896, "c": 8.65}, "sites": [["Ni", "2g", 0, 0, 0.3361], ["Cu", "1a", 0, 0, 0], ["Al", "1d", 0.5, 0.5, 0.5], ["Al", "2h", 0.5, 0.5, 0.1766]], "relaxed_in": "r²SCAN", "before_relaxation": {"source": "a calculated one from the Alexandria database", "space_group": "P4/mmm", "cell": {"a": 2.901, "c": 8.896}, "sites": [["Ni", "2g", 0, 0, 0.336], ["Cu", "1a", 0, 0, 0], ["Al", "1d", 0.5, 0.5, 0.5], ["Al", "2h", 0.5, 0.5, 0.1792]]}}, "notes_on_the_results": {"notes": ["The relaxed crystal is itself among the listed phases, one from Alexandria.", "No lower state came from starting with parallel spins."]}, "run_times": {"relaxation_and_ground_state": ["The learned potential PET-OMat, first guess at the structure, which DFT may not use (6 atoms): 7 s on 4 vCPUs (Intel Xeon).", "r²SCAN single point, 5 runs (6 atoms): from 7 s (128 k-points, spin-polarised) to 12 s (1,152 k-points) on 4 vCPUs (AMD EPYC), summing to 44 s.", "r²SCAN relaxation (6 atoms, 486 k-points, 6 steps): 10 s on 4 vCPUs (AMD EPYC).", "r²SCAN relaxation (6 atoms, 1,152 k-points, 5 steps): 10 s on 16 vCPUs (AMD EPYC).", "r²SCAN single point with band energies (6 atoms, 588 k-points, bands at 288 k-points): 9 s on 4 vCPUs (AMD EPYC).", "Together these used 7.3 vCPU-minutes."]}}